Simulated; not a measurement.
{"step": "MoOCl4* + B* → MoOCl3* + BCl*", "face": "Mo(111)", "about": "Part of a network of reactions for the thermal atomic layer deposition of Mo on itself. The slab was cut from the crystal at rev-vdW-DF2's lattice (a = 3.149 Å), and is 9.7 Å thick, with its lowest 50% of atoms held. In rev-vdW-DF2 its surface energy is 8% above that of the lowest face that was tried, (110). In rev-vdW-DF2's tests of this slab with Cl, CO and an adatom, a finer k-mesh than the energies' moved an energy of adsorption by up to 0.03 eV (1.5%), a wider cell (where the site was the same) by 0.010 eV (0.6%), and more held layers by 0.06 eV (3.7%), where the percentages are of those energies' mean size.", "method": "Plane-wave PAW DFT in our DFT code. rev-vdW-DF2 made the structures and vibrations, from starts that learned potentials proposed, and r²SCAN+rVV10, optB88-vdW and RPBE are single points on those structures. optB88-vdW is close kin to rev-vdW-DF2, so their agreement shows little, and RPBE has no dispersion, so it binds large fragments too weakly. A star marks what is adsorbed. Each fragment is alone in its cell on a clean face, where a film that grows is crowded and rough. Energies are electronic, with no zero-point energy unless they say so. The slab is Mo84, with its lowest 42 atoms held, in a cell of 1.20 nm² by 27.5 Å, with a dipole correction. Its k-mesh is 2×2 shifted for structures and 3×3 shifted for energies, which are extrapolated from a Gaussian smearing of 0.2 eV. Each energy had a search for lower electronic states. rev-vdW-DF2's also tested for a magnet, and the other methods have spin only where it found one. Reactants and products are each at their lowest found, and apart, from runs that aren't among those timed here. For a metal complex that any cycle doses, a whole silane, H2, O2, O3 and N2O, that is only among the forms in which it lands from the gas.", "search": "The learned potential PET-MAD began 36 scans and 80 guesses with the bonds half made, and refined the lowest.", "known_errors": ["Against 9 binding energies of H, O and small molecules on Ru, Rh and Ir, derived from measurements, the mean absolute error was 0.33 eV (29% of the mean size) in rev-vdW-DF2, 0.49 (43%) in r²SCAN+rVV10, 0.33 (29%) in optB88-vdW and 0.29 (25%) in RPBE. In rev-vdW-DF2, all of them were too strong. RPBE's error is mostly that of NH₃ and two alkanes, which it binds too weakly or not at all. In rev-vdW-DF2, 7 differences between them of over 0.2 eV (0.61 on average) were 25% off, and 100% had the right sign. So rev-vdW-DF2 missed our pass mark (0.2 eV and 25%, with differences under 50% off and 85% right in sign). Trends between faces are barely tested. No measured case had a halogen, a precursor or a large ligand, or was on Mo or a compound.", "In all 26 whole reactions that were checked against tabulated enthalpies (of metal halides, carbonyls and RuO₄), all four methods put the way from the gaseous precursor to the film too far uphill, by a mean 1.6 to 1.9 eV a molecule (47% to 57% of the mean size). Their spread doesn't show this error, and how it's shared among the steps is unknown.", "A random 162 steps were searched again on PET-MAD alone, about three times as hard and from another seed. In rev-vdW-DF2 its top was over 0.1 eV lower (about 14% of a typical barrier) in 24, and that much higher in 11. Only 10 of the lower ones were converged saddles that lead to the products, and those were at most 0.5 eV lower.", "As a test of the program alone, VASP made r²SCAN+rVV10 single points on the same structures for 1099 steps of smaller fragments without spin. Its barriers differed from our DFT code's by a mean 0.004 eV (0.6% of their mean size), and by at most 0.03."], "outcome": "Its barrier is unknown, which doesn't show that the step is slow. The search with the potential found no path from these reactants to these products.", "notes": ["MoOCl4* has no energy, as it relaxed to MoOCl* + 3 Cl*.", "MoOCl3* has no energy, as it relaxed to MoOCl* + 2 Cl*."], "run_times": ["a search for a fragment's poses with the learned potential PET-MAD (90 atoms): 1,105 s on 16 vCPUs (AMD EPYC).", "a search for a step's saddles with the learned potential PET-MAD (91 atoms): 2,176 s on 16 vCPUs (AMD EPYC)."]}